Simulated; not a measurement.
{"what": "The least recoil energy that knocks H off a surface, as in sputtering and in the ion step of plasma atomic layer etching", "surface": "β-Si₃N₄(0001) with 6.0 Si–H and 6.0 NH per nm²", "kick": "It's given to the H atom, along the outward normal.", "series": "Other records change the material, its ending, the modifier, its coverage, the kicked atoms or the angle.", "method": "Born–Oppenheimer molecular dynamics in plane-wave PAW DFT, with r²SCAN in VASP, a cutoff of 400 eV and no dipole correction. It has Γ alone, Gaussian smearing of 0.08 eV, whose free energy it follows, and the PAW files H, N and Si.", "search": "The kicked atoms are given one common velocity, and the rest start still, at 0 K. Velocity Verlet moves them on VASP's forces, with no thermostat and a time step that keeps each move under about 0.1 Å. As bonds stretch, the electrons are solved again from spin-polarised starts, and a lower state is taken. A trial near the threshold then goes back to about where that state became the lower. The energy that it still gains is added to the outward motion of the kicked atoms and their ligands. A trial ends once the leading atom has turned back, or has come clear, with whatever it carries, by 2.5 Å more than the covalent radii's sum and at least 4 Å, or by 0.8 Å less once it's over the whole slab and pulled by under 0.2 eV/Å. One that does neither in 1.6 ps or 700 steps, or that nears the slab's next image, counts as not leaving. One that is clear counts as leaving if it has energy to spare. That is its kinetic energy along the normal, less the binding that remains and the numerical drift of the total energy, of which a hot molecule, or one with atoms that weren't kicked, is charged only its rise's share. The binding comes from the slab and the fragment calculated apart, each neutral and as it stands. Kicks are tried until one that takes it off and one that doesn't lie within 6%. That assumes that a stronger kick never does less, which can fail where the atom runs into others or can take them with it. Where that seemed likely, a weaker kick was tried too.", "limits": "This is one site and one direction, and counts only the first flight. What leaves is taken to be neutral, and the electrons stay in their lowest state that was found. Their total spin is free to change, which a real flight may be too quick for, and would then cost more. There are no vibrations, which would spread the threshold, and no spin–orbit coupling, which would lower it for a heavy open-shell atom. It isn't the ion energy at which sputtering begins, since an ion passes on only part of its energy, and that has to be turned outwards.", "check_against_measurements": "Three thresholds in r²SCAN were checked against electron-beam damage. A threshold's largest part is the energy to free an atom, which was checked by 24 elements' cohesive energies, without zero-point or spin–orbit terms. In r²SCAN those are a mean of 0.36 eV (6%) off, and the differences between elements 0.51 eV (25%), of which 94% have the right sign. The three thresholds meet the marks that were set beforehand, and those differences miss theirs, of 20%. Neither check has a surface of this sort, so it's unchecked.", "slab": "H₃₆N₆₀Si₄₅, over 150 Å². The slab was cut from the bulk crystal, with five atomic planes. Its lowest layers are held at the bulk's places, and their cut bonds are capped with H. Its top was annealed with the learned potential PET-MAD-S 1.6, and r²SCAN+rVV10 then chose among several forms. The crystal's own narrow channels run straight through the slab, to its held back. Its lattice is r²SCAN+rVV10's, from our DFT code. Its free atoms were relaxed in r²SCAN in VASP, to a largest force of 0.03 eV/Å.", "threshold_in_r²SCAN": {"eV": 5.09, "between_eV": [4.957, 5.23], "found": "as the middle of those two kicks, to within 2.7%", "the_H_leaves_just_above_it_as": "H", "ratio_to_the_frozen_removal_energy": 1.06}, "the_kicked_atoms": {"about": "In r²SCAN, before the kick. Bonds are judged by distance, up to 1.25 times the covalent radii's sum, but none is counted between a compound's cations, and only one for an H on a non-metal. Bader's charges scatter by about 0.1 e between like atoms.", "kicked_mass_Da": 1.0, "depth_of_the_H_under_the_highest_atom_Å": 0.37, "bonds_to_the_rest_Å": {"H–N": [1.01]}, "Bader_charges_e": {"the_kicked_H": 0.42, "mean_of_the_atoms_that_hold_it": {"N": -1.96}}, "the_slab's_gap_on_these_k_points_eV": 4.6}, "frozen_removal_energy": {"about": "The energy to take the kicked atoms far away with every atom frozen, theirs and the slab's, as single points on the r²SCAN structure. The slab and the free atoms are each neutral, and each the lowest that a few starting spins led to. The other methods start from r²SCAN's electronic states, and only rVV10 has long-range dispersion. Nothing relaxes, so it's more than a desorption energy.", "eV": {"r²SCAN": 4.82, "r²SCAN+rVV10": 4.85, "PBEsol": 4.96, "RPBE": 4.59, "HSE06": 4.92}, "the_methods": "agree that it costs energy", "spread_eV": 0.37, "spread_%_of_r²SCAN's": 7.6, "moments_in_r²SCAN_μB": {"free H": 1, "the slab that is left": 1.0}}, "trials_in_r²SCAN": [{"kick_eV": 4.957, "outcome": "the H turned back", "after_fs": 17, "steps_calculated": 26, "highest_rise_Å": 1.33, "gained_by_changes_of_spin_state_eV": 0.02, "drift_of_the_total_energy_%_of_the_kick": 0.7}, {"kick_eV": 5.23, "outcome": "H leaves", "after_fs": 42, "steps_calculated": 50, "highest_rise_Å": 3.49, "kinetic_energy_along_the_normal_eV": 0.19, "binding_that_remains_eV": 0.01, "spare_eV": 0.16, "gained_by_changes_of_spin_state_eV": 0.02, "drift_of_the_total_energy_%_of_the_kick": 0.4}, {"kick_eV": 7.047, "outcome": "H leaves", "after_fs": 11, "steps_calculated": 32, "highest_rise_Å": 2.55, "kinetic_energy_along_the_normal_eV": 2.12, "binding_that_remains_eV": 0.03, "spare_eV": 2.07, "gained_by_changes_of_spin_state_eV": 0.05, "drift_of_the_total_energy_%_of_the_kick": 0.4}], "the_slowest_flight_that_left": {"about": "In r²SCAN, after the kick of 5.23 eV. The rise, the kinetic energy and the pull are along the normal, for the centre of mass of the kicked atoms with any ligands that hung on them, less any that have broken away. Their moment is that within the PAW spheres, which hold only part of it.", "columns": ["fs", "rise_Å", "kinetic_energy_eV", "the_cell's_potential_energy_eV", "pull_back_eV_per_Å", "moment_μB"], "rows": [[1.84, 0.53, 3.11, 2.08, 5.32, 0.0], [4.6, 1.03, 0.88, 4.14, 2.78, 0.23], [10.62, 1.54, 0.23, 4.8, 0.14, 0.36], [18.39, 2.05, 0.22, 4.84, 0.01, 0.38], [26.32, 2.56, 0.21, 4.86, 0.03, 0.38], [34.43, 3.06, 0.2, 4.87, 0.02, 0.38]], "hardest_pull_eV_per_Å": 5.35, "at_a_rise_of_Å": 0.44, "as_H_comes_clear": {"angle_from_the_normal_deg": 37, "kinetic_energy_of_its_sideways_motion_eV": 0.11, "kinetic_energy_of_the_slab_eV": 0.09, "largest_move_of_an_atom_of_the_slab_Å": 0.12}}, "least_energy_of_a_particle_that_could_give_the_kick": {"about": "By the kinematics of one elastic head-on collision, from the r²SCAN threshold. They hold only for one direct hit from behind the atom, as by an electron that has crossed a thin foil, and aren't thresholds for a plasma's ions.", "an_ion_eV": {"He": 7.92, "Ne": 28.1, "Ar": 53.0, "Kr": 108.0, "Xe": 168.0}, "an_electron_keV": 2.34}, "tests_of_the_method": {"The frozen removal energy in r²SCAN on a shifted 2×2 mesh": {"eV": 4.82, "difference_eV": 0.0, "difference_%": 0.0}}, "structure": {"about": "In Å, with atoms counted from 0.", "cell": [[13.158, 0.0, 0.0], [-6.579, 11.395, 0.0], [0.0, 0.0, 22.2]], "symbols": ["Si", "Si", "Si", "Si", "Si", "Si", "Si", "Si", "Si", "N", "N", "N", "N", "N", "N", "N", "N", "N", "N", "N", "N", "Si", "Si", "Si", "Si", "Si", "Si", "Si", "Si", "Si", "N", "N", "N", "N", "N", "N", "N", "N", "N", "N", "N", "N", "Si", "Si", "Si", "Si", "Si", "Si", "Si", "Si", "Si", "N", "N", "N", "N", "N", "N", "N", "N", "N", "N", "N", "N", "Si", "Si", "Si", "Si", "Si", "Si", "Si", "Si", "Si", "N", "N", "N", "N", "N", "N", "N", "N", "N", "N", "N", "N", "Si", "Si", "Si", "Si", "Si", "Si", "Si", "Si", "Si", "N", "N", "N", "N", "N", "N", "N", "N", "N", "N", "N", "N", "H", "H", "H", "H", "H", "H", "H", "H", "H", "H", "H", "H", "H", "H", "H", "H", "H", "H", "H", "H", "H", "H", "H", "H", "H", "H", "H", "H", "H", "H", "H", "H", "H", "H", "H", "H"], "positions": [[1.52, 2.207, 3.197], [1.52, 9.804, 3.197], [8.099, 6.006, 3.197], [3.908, 4.011, 3.197], [10.487, 0.212, 3.197], [-2.672, 7.809, 3.197], [1.152, 5.177, 3.197], [7.731, 1.378, 3.197], [7.731, 8.975, 3.197], [2.193, 3.798, 3.197], [8.772, 0.0, 3.197], [-4.386, 7.597, 3.197], [-0.203, 9.989, 3.197], [6.376, 6.19, 3.197], [-0.203, 2.392, 3.197], [4.609, 2.426, 3.197], [4.609, 10.023, 3.197], [-1.97, 6.225, 3.197], [-4.406, 10.375, 3.197], [2.173, 6.577, 3.197], [8.752, 2.779, 3.197], [5.059, 1.591, 4.649], [5.059, 9.188, 4.649], [-1.52, 5.39, 4.649], [-3.908, 11.183, 4.649], [2.672, 7.384, 4.649], [9.251, 3.586, 4.649], [-1.152, 10.017, 4.649], [5.427, 6.218, 4.649], [-1.152, 2.42, 4.649], [4.386, 0.0, 4.649], [4.386, 7.597, 4.649], [-2.193, 3.798, 4.649], [0.203, 5.205, 4.649], [6.782, 1.406, 4.649], [6.782, 9.003, 4.649], [1.97, 1.372, 4.649], [1.97, 8.969, 4.649], [8.549, 5.171, 4.649], [4.406, 4.818, 4.649], [10.985, 1.02, 4.649], [-2.173, 8.617, 4.649], [1.509, 2.212, 6.094], [1.509, 9.808, 6.094], [8.088, 6.01, 6.094], [3.909, 4.0, 6.094], [10.488, 0.201, 6.094], [-2.67, 7.799, 6.094], [1.16, 5.184, 6.094], [7.739, 1.386, 6.094], [7.74, 8.983, 6.094], [2.193, 3.798, 6.11], [8.772, 0.0, 6.11], [-4.386, 7.597, 6.11], [-0.219, 9.989, 6.103], [6.36, 6.19, 6.103], [-0.219, 2.392, 6.103], [4.617, 2.413, 6.103], [4.617, 10.01, 6.103], [-1.962, 6.211, 6.103], [-4.398, 10.389, 6.103], [2.181, 6.59, 6.103], [8.76, 2.792, 6.103], [5.077, 1.591, 7.568], [5.077, 9.187, 7.568], [-1.502, 5.389, 7.568], [-3.916, 11.199, 7.568], [2.663, 7.4, 7.568], [9.242, 3.602, 7.568], [-1.161, 10.002, 7.568], [5.418, 6.204, 7.568], [-1.162, 2.405, 7.568], [4.386, 0.0, 7.684], [4.386, 7.597, 7.683], [-2.193, 3.799, 7.683], [0.213, 5.185, 7.533], [6.792, 1.387, 7.533], [6.792, 8.984, 7.533], [1.982, 1.391, 7.533], [1.981, 8.987, 7.534], [8.561, 5.189, 7.534], [4.384, 4.82, 7.533], [10.963, 1.021, 7.534], [-2.195, 8.618, 7.533], [1.561, 2.196, 9.008], [1.561, 9.793, 9.008], [8.141, 5.995, 9.008], [3.896, 4.053, 9.008], [10.475, 0.254, 9.008], [-2.682, 7.851, 9.008], [1.121, 5.147, 9.008], [7.7, 1.349, 9.008], [7.7, 8.945, 9.008], [2.193, 3.798, 9.158], [8.772, 0.0, 9.158], [-4.386, 7.597, 9.158], [-0.144, 9.959, 8.951], [6.435, 6.161, 8.951], [-0.144, 2.361, 8.951], [4.606, 2.493, 8.951], [4.605, 10.089, 8.951], [-1.973, 6.291, 8.951], [-4.463, 10.34, 8.951], [2.117, 6.541, 8.951], [8.695, 2.743, 8.951], [4.546, 1.866, 2.36], [4.546, 9.463, 2.36], [-2.033, 5.664, 2.36], [-3.89, 10.602, 2.359], [2.69, 6.803, 2.359], [9.268, 3.005, 2.359], [-0.657, 10.323, 2.36], [5.922, 6.525, 2.36], [-0.657, 2.727, 2.36], [1.971, 1.461, 2.0], [1.971, 9.058, 2.0], [8.55, 5.26, 2.0], [4.328, 4.775, 2.0], [10.907, 0.976, 2.0], [-2.251, 8.573, 2.0], [0.28, 5.159, 2.0], [6.859, 1.361, 2.0], [6.859, 8.958, 2.0], [4.555, 1.936, 9.798], [4.554, 9.532, 9.798], [-2.021, 5.735, 9.799], [-3.956, 10.576, 9.799], [2.623, 6.777, 9.799], [9.2, 2.981, 9.799], [-0.602, 10.281, 9.798], [5.978, 6.485, 9.797], [-0.602, 2.68, 9.799], [2.006, 1.397, 10.168], [2.006, 8.995, 10.168], [8.585, 5.196, 10.168], [4.365, 4.838, 10.168], [10.945, 1.039, 10.168], [-2.213, 8.636, 10.168], [0.207, 5.161, 10.168], [6.785, 1.363, 10.168], [6.786, 8.959, 10.168]], "held_atoms": [0, 1, 2, 3, 4, 5, 6, 7, 8, 9, 10, 11, 12, 13, 14, 15, 16, 17, 18, 19, 20, 21, 22, 23, 24, 25, 26, 27, 28, 29, 30, 31, 32, 33, 34, 35, 36, 37, 38, 39, 40, 41, 105, 106, 107, 108, 109, 110, 111, 112, 113, 114, 115, 116, 117, 118, 119, 120, 121, 122], "kicked_atoms": [123], "direction_of_the_kick": [0, 0, 1], "moves_of_over_0.2_Å_by_the_end_of_the_trial_at_5.23_eV": {"H 123": [0.0, 1.89, 3.49]}}, "run_times": ["r²SCAN relaxation in VASP (141 atoms): 366 s on 32 vCPUs (AMD EPYC).", "single point in VASP (r²SCAN), 6 runs (140 to 141 atoms): 72 to 410 s each on 32 vCPUs (AMD EPYC, Intel Xeon).", "single points of a free atom or molecule in VASP, in several spin states (r²SCAN) (1 atoms): 19 s on 16 vCPUs (Intel Xeon).", "a leg of a r²SCAN trajectory in VASP, 3 runs (141 atoms): 1,344 to 2,259 s each on 32 vCPUs (AMD EPYC, Intel Xeon).", "single points in VASP (r²SCAN, r²SCAN+rVV10, PBEsol, RPBE), 2 runs (140 to 141 atoms): 128 to 474 s each on 32 vCPUs (AMD EPYC, Intel Xeon).", "single points of a free atom or molecule in VASP, in several spin states (r²SCAN, r²SCAN+rVV10, PBEsol, RPBE) (1 atoms): 44 s on 16 vCPUs (Intel Xeon).", "r²SCAN single point in VASP, with Bader's charges by critic2 (141 atoms): 102 s on 32 vCPUs (AMD EPYC).", "single points in VASP (r²SCAN, HSE06), 2 runs (140 to 141 atoms): 463 to 1,006 s each on 32 vCPUs (AMD EPYC, Intel Xeon).", "single points of a free atom or molecule in VASP, in several spin states (r²SCAN, HSE06) (1 atoms): 64 s on 16 vCPUs (AMD EPYC)."]}